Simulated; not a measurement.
{"formula": "LaRhPdGa2", "space_group": "P4/nmm", "property": "electric field gradients and quadrupole couplings", "method": {"name": "r²SCAN", "program": "our DFT code", "known_error": "In our tests on 74 crystals, 83 quadrupole couplings of various elements lay typically 10% from the measured ones, and within 25% four times in five, though small ones can be far off."}, "notes": ["The gradients are for atoms at rest. Vzz is the tensor's principal value of largest size. A coupling is the size of eQVzz/h, for the isotope's tabulated quadrupole moment Q (Stone, IAEA, INDC(NDS)-0833, 2021). A site's number counts its element's sites in the structure's order.", "The gradient at Pd is what is left of large parts that cancel. In our repeats of gradients over 0.3 × 10²¹ V/m² that passed our other checks, our DFT code's and VASP's sizes differed by over a quarter at 3 of 36 sites of Pd and 12 of 55 of Pt."], "caution": "Some of these results are doubtful; see the notes after them.", "values": {"sites": {"La": {"Vzz_1e21_V_per_m2": -0.7, "asymmetry": 0.0, "isotope": "139La", "quadrupole_coupling_size_MHz": 3.5, "highest_NQR_line_MHz": 0.749}, "Rh": {"Vzz_1e21_V_per_m2": 7.28, "asymmetry": 0.0}, "Pd": {"Vzz_1e21_V_per_m2": -2.71, "asymmetry": 0.0, "isotope": "105Pd", "quadrupole_coupling_size_MHz": 43.2, "highest_NQR_line_MHz": 13.0}, "Ga1": {"Vzz_1e21_V_per_m2": -1.77, "asymmetry": 0.0, "Vzz_axis": "along c", "isotope": "69Ga", "quadrupole_coupling_size_MHz": 7.3, "highest_NQR_line_MHz": 3.65}, "Ga2": {"Vzz_1e21_V_per_m2": -2.82, "asymmetry": 0.0, "Vzz_axis": "along c (towards a neighbouring Pd)", "isotope": "69Ga", "quadrupole_coupling_size_MHz": 11.7, "highest_NQR_line_MHz": 5.83}}}, "structure": {"origin_choice": 2, "cell": {"a": 4.362, "c": 10.067}, "sites": [["La", "2c", 0.25, 0.25, 0.2399], ["Rh", "2a", 0.75, 0.25, 0], ["Pd", "2c", 0.25, 0.25, 0.6302], ["Ga", "2b", 0.75, 0.25, 0.5], ["Ga", "2c", 0.25, 0.25, 0.8812]], "relaxed_in": "r²SCAN", "starting_structure": "a calculated one from the Open Quantum Materials Database"}, "ground_state": {"method": "r²SCAN", "program": "our DFT code", "energy_above_hull_meV_per_atom": 0, "magnetic_order": "none"}, "notes_on_the_results": {"notes": ["By Löwdin's projections, Ga1's p orbital along the axis of Vzz holds 0.76 electrons, and the two across it 0.71 each on average; Ga2's p orbital along the axis of Vzz holds 0.83 electrons, and the two across it 0.72 each on average. These counts move charge from anions to cations, so they compare only between sites with like neighbours, and to about 0.03 electron. In our tests an imbalance of under 0.2 electron followed the gradient poorly.", "At La, Rh and Pd, a coarser mesh of k-points may change the gradient by up to a quarter, or by 0.04 × 10²¹ V/m² where it is small."]}, "run_times": {"this_property": ["Our DFT code, r²SCAN single point with electric field gradients (10 atoms, 2,028 k-points): 21 s on 16 vCPUs (AMD EPYC).", "Our DFT code, r²SCAN single point with electric field gradients (10 atoms, 968 k-points): 34 s on 4 vCPUs (AMD EPYC).", "Our DFT code, r²SCAN single point (10 atoms, 486 k-points): 35 s on 4 vCPUs (AMD EPYC).", "Together these used 10 vCPU-minutes."]}}